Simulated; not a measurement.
{"formula": "BN", "space_group": "P6_3/mmc", "property": "point defect", "of": {"defect": "Cd on B's site"}, "method": {"name": "HSE06 supercell at one k-point, with the atoms relaxed from where r²SCAN+rVV10 left them after a search in PBEsol, and corrected for its size, with r²SCAN+rVV10's changes of energy in a larger supercell of 200 atoms", "program": "VASP 6.6.1, with our DFT code for the band gap and the permittivities, and pydefect 0.10.1 for the correction", "known_error": "This sort of defect wasn't checked systematically, but donors' levels deeper than 0.1 eV were 0.3 eV from measured ones on average, and anion vacancies' 0.5 eV; it binds localised holes less deeply than our study in r²SCAN, by up to 2 eV in the widest gaps; those tests had no larger supercell and no relaxation in the hybrid. This method failed a later check on impurities of many sorts, though it would have passed without the cases in Ge. It missed 11 of 52 measured levels, and we allowed at most a fifth. With each missed one put at a band edge, it was off by 17% of the gap on average, and a guess of mid-gap by 24%. That leaves out 54 more, which it hadn't settled or hadn't been run for. Of the 33 in hosts other than Ge it missed 2, and was off by 9%, against that guess's 24%."}, "notes": ["Charges from +1 to −1 were calculated, in a supercell of 96 atoms whose images lie 9.9 Å apart. There, at one mean-value k-point, away from Γ, VASP relaxed ten defect structures with PBEsol, and then, with r²SCAN+rVV10, the best at each charge that the defect held. A relaxation stops, often at its first step in the second functional, once it is predicted to gain under 4 meV more in the first or 8 meV in the second, and that gain is counted. One that runs out of steps may have up to 50 meV left. The size correction (after Kumagai and Oba) uses a static permittivity of 3.2 to 6.3 by axis.", "VASP then relaxed the perfect cell and four of the defect's structures in HSE06, on the same lattice but without dispersion forces. The perfect cell's atoms hardly moved. The valence-band top is the perfect cell's highest level, moved by r²SCAN's step from its k-point to the true top, and the gap of 5.5 eV is HSE06's by our DFT code.", "No charge more negative than −1 was calculated, so any level at which this Cd takes electrons into its own s shell is missing. Each charge's spin was chosen at a k-point that splits degenerate levels, and in PBEsol unless another came close there, so a higher one may be the true one. Only the nearest neighbours are listed, so longer bonds may be left out.", "The remaining notes are on the crystal's structure and ground state.", "The gap in r²SCAN+rVV10 is typically 20 to 30% too narrow, by our tests."], "caution": "Some of these results are doubtful; see the notes after them.", "values": {"host_band_gap_eV": 5.52, "stable_charges": null, "transition_levels": [{"charges": "+1/0", "above_valence_band_eV": null, "below_conduction_band_eV": null}, {"charges": "0/-1", "above_valence_band_eV": 2.44, "below_conduction_band_eV": 3.07}], "capture_of_a_carrier": {"charge_before": 0, "captures": "electron", "zero_phonon_line_eV": 3.07, "relaxation_energy_eV": 0.53, "mean_phonon_energy_meV": 132, "huang_rhys_factor": null, "classical_barrier_to_nonradiative_capture_eV": 3.09, "emission_peak_if_radiative_eV": 2.55, "emission_width_at_300_K_eV": 0.62}}, "structure": {"cell": {"a": 2.501, "c": 6.526}, "sites": [["B", "2c", "1/3", "2/3", 0.25], ["N", "2d", "1/3", "2/3", 0.75]], "relaxed_in": "r²SCAN+rVV10", "starting_structure": "a measured one from the Crystallography Open Database"}, "ground_state": {"method": "r²SCAN+rVV10", "program": "our DFT code", "energy_above_hull_meV_per_atom": 0, "magnetic_order": "none"}, "notes_on_the_results": {"notes": ["The study in r²SCAN has these doubts. At a charge of +1 the second hole comes out 2.04 eV less deep than the first, but from plain r²SCAN, which tends to spread such carriers. So that charge may well lie lower, and its energy and levels aren't settled. The hybrid started only from its structures, so a level beside a charge of +1 isn't settled here either.", "With r²SCAN+rVV10, VASP also relaxed the states that are stable or nearly so in a larger supercell, of 200 atoms whose images lie 12.5 Å apart, and corrected them likewise. That changed their energies by −0.08 eV at +1, −0.01 eV at 0 and +0.09 eV at −1. HSE06 wasn't run in that cell, and its energies at those charges are given the same changes.", "As the Fermi level rises through the gap, the defect's charge seems to go from +1 to 0, then −1. (+1/0) isn't settled, and came out 1.30 eV above the valence-band top and 4.22 eV below the conduction-band bottom. (0/−1) lies 2.44 eV above the valence-band top and 3.07 eV below the conduction-band bottom.", "Counting from the valence-band top, the study from r²SCAN+rVV10's energies, in the same gap, has (+1/0) unsettled at 0.99 eV; (0/−1) at 3.03 eV. That study's energy at a charge of 0 isn't plain r²SCAN's, whose self-interaction tends to spread a carrier. The trapped hole's energy is taken from its orbital, as calculated in the same structure without that carrier. Not all of that study's levels are settled.", "At a charge of −1, it has 4 N at 2.04 to 2.31 Å, where B had 3 N at 1.44 Å, and lies 1.2 Å off the site. At a charge of 0, with one unpaired electron and 60% of the atoms' spin on one N, it has 4 N at 2.09 to 2.25 Å, where B had 3 N at 1.44 Å, and lies 1.2 Å off the site. At a charge of +1, with two unpaired electrons and 82% of the atoms' spin on three N, it has 4 N at 2.15 to 2.20 Å, where B had 3 N at 1.44 Å, and lies 1.3 Å off the site.", "The defect's own relaxation in HSE06 gained 0.02 eV at +1, 0.08 eV at 0 and 0.03 eV at −1. With self-interaction taken out, the study in r²SCAN traps a hole 3.03 eV from the valence-band top, at a charge of 0. Methods can differ by half an eV or more on such a carrier, even on one structure.", "At a charge of 0 the defect can capture an electron from the conduction-band bottom, which frees 3.07 eV. The atoms then move, by 3.6 amu^½ Å in mass-weighted distance, and give 0.53 eV to phonons, so the emission peaks at 2.55 eV. Of that relaxation, 0.15 eV is the correction for the cell's size, mostly for the ions' polarisation beyond it. The motion and its forces are only those within the cell. By the forces that set off that motion, the phonons' mean energy is 132 meV, and so the Huang–Rhys factor is 4.0. That makes the band 0.62 eV wide at half its height in the cold, and 0.62 eV at 300 K. The two states' parabolas cross 3.1 eV up, which is the classical barrier to capture without light. Any error in HSE06's gap passes into these energies. Stiff modes rule the phonons' mean energy, and far softer ones the atoms' motion, so that Huang–Rhys factor can't be trusted. In our one test, HSE06 put the emission of C in GaN 0.6 eV too low.", "HSE06 often makes so wide a gap too narrow, by a few tenths of an eV or, in the widest, by over 2 eV, so levels may lie further from one edge or both than is given, and one just inside the true gap may be missed.", "This defect has no settled list of stable charges in HSE06 or DD-RSH-CAM, so the functionals aren't compared on those, or on whether it has donor or acceptor levels. The one level that can be compared is (0/−1): r²SCAN+rVV10, HSE06 and DD-RSH-CAM put it 55%, 44% and 47% of the way up their gaps, and differ by 11% of the gap. Levels that aren't settled in r²SCAN+rVV10, HSE06 or DD-RSH-CAM are left out of this comparison, and the functionals may differ more on those. These results aren't independent: each hybrid starts from r²SCAN+rVV10's structures and spins and tries no other charge, and r²SCAN+rVV10 takes HSE06's band edges.", "Across a series of dopants on B's site in this crystal, r²SCAN+rVV10, HSE06 and DD-RSH-CAM mostly agree on the trend of the levels that all three give as values. Among 12 dopants, 66 pairs of those levels have the same charges and lie at least 5% of the gap apart in some functional, and all three put 54 of these pairs in the same order. That leaves out any level that one of them doesn't settle, on which they may agree less. On whether a dopant can turn positive, negative, both or neither anywhere in the gap, they agree for 9 of the 9 whose stable charges all three give."]}, "run_times": {"this_property": ["Our DFT code, r²SCAN single point, 2 runs (4 atoms): 3 s (324 k-points) and 7 s (1,350 k-points) on 4 vCPUs.", "Our DFT code, r²SCAN single point with band energies, 4 runs (4 atoms): from 2 s (720 k-points, bands at 4 k-points) to 4 s (324 k-points, bands at 140 k-points) on 4 vCPUs, summing to 12 s.", "Our DFT code, HSE06 single point with band energies (4 atoms, 192 k-points, bands at 6 k-points): 12 s on 16 vCPUs (AMD EPYC).", "Our DFT code, r²SCAN DFPT Γ-point phonons, permittivity and Born charges with their ground state (4 atoms, 324 k-points, further k-points of its own for the field's response): 8 s on 4 vCPUs (Intel Xeon 6975P-C).", "pydefect, finite-size charge corrections, 22 runs: 2 to 4 s each on 4 vCPUs (AMD EPYC), summing to 61 s.", "Its runs, timed or not, include those on the perfect crystal, and the semilocal search for the defect's structures."]}}